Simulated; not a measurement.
{"material": "amorphous Bi₆₀Te₄₀ oxide", "family": "optical oxide films and glasses", "design": {"base": "Bi", "second": "Te", "second_percent": 40, "third": null, "third_percent": 0, "fourth": null, "fourth_percent": 0}, "nominal_atomic_percent": {"Bi": 22.22, "O": 62.96, "Te": 14.81}, "method": "One cell of this glass, which learned potentials quenched from the melt and DFT then relaxed. One cell's values scatter about the glass's. Springs kept the hot anions from pairing. So fast a quench leaves more disorder than a real glass has, and the composition may really crystallise or unmix. VASP then calculated the cells in r²SCAN+rVV10 at one k-point, without spin. A cell counts as relaxed if no force is over 0.15 eV/Å. A learned potential proposes how the ions follow a strain or a field, and directions in which it slides are pinned. That can leave one cell's modulus a fifth too high. The moduli are Voigt's averages, an upper bound. Neighbours are counted within 1.32 times the cation's usual distance to its three nearest anions, and their means are over the cations. The mean bond length averages each kind of bond's median. The formation energy is from the elements' crystals and molecules, whose runs had their own cutoff and k-meshes, with no correction. The electrons' responses are plain r²SCAN's. ε∞ and the Born charges are from our DFT code, by perturbation theory on a 3×3×3 mesh, and the ions' part of κ from its r²SCAN+rVV10 forces at one k-point. For the charges and the ions' part, our DFT code first relaxed each cell's atoms and volume again, in r²SCAN+rVV10. ε∞, the other values and any relaxed structure shown are of the cells as VASP had relaxed them. The spectrum is VASP's, of independent electrons on a 2×2×2 mesh, with the empty bands raised by HSE06's shift. Tauc's line is fitted where α is 30,000 to 200,000 per cm, and no gap is given where it ends well below the cells' lowest transitions. The index is at 633 nm, from our DFT code's ε∞, with that spectrum's dispersion.", "check_against_measurements": {"summary": "Against measurements on dense films and bulk glasses of oxides and oxynitrides, this method's mean error, and its root-mean-square error in a change, were: density 1% low and 5% (45 cases); Young's modulus 18% low and 21% (29 cases); index 1% high and 3% (34 cases); dielectric constant κ 3% low and 37% (76 cases); Tauc gap 13% low and 23% (31 cases, and 1 with no value). Over amorphous materials of all sorts, they were 1% high and 2% for 50 bond lengths, and 1% high and 13% for 53 coordination numbers. No formation energy or thermal conductivity was compared. Those cases had ε∞, the Born charges and the forces from VASP, so the index and κ with our DFT code's haven't been compared with measurements.", "properties": {"density": {"bar": "met", "least_change_taken_as_resolved": "12%"}, "Young's modulus": {"bar": "missed, with an error in a change of 21% (23% among films), against a bar of 11% and 64% for predicting no change", "least_change_taken_as_resolved": "26%"}, "refractive index": {"bar": "missed, with an error in a change of 4.1% among films, against a bar of 3.5% and 19% for predicting no change", "least_change_taken_as_resolved": "7%"}, "dielectric constant κ": {"bar": "missed, with an error in a change of 37% (45% among films), against a bar of 15% and 90% for predicting no change", "least_change_taken_as_resolved": "57%"}, "Tauc gap": {"bar": "missed, with an error in a change of 23%, against a bar of 9% and 39% for predicting no change", "least_change_taken_as_resolved": "26%"}, "mean bond length": {"bar": "missed, with an error in a change of 2.7% among films, against a bar of 2% and 22% for predicting no change", "least_change_taken_as_resolved": "4%"}, "mean coordination number": {"bar": "missed, with an error in a change of 13% (15% among films), against a bar of 10% and 69% for predicting no change", "least_change_taken_as_resolved": "17%"}}}, "atoms_in_the_cell": {"Bi": 22, "O": 63, "Te": 15}, "density_g_per_cm3": 7.666, "youngs_modulus_gpa": 51.833, "mean_coordination": 5.162, "mean_bond_length_angstrom": 2.231, "formation_energy_ev_per_atom": -1.248, "static_dielectric_constant": 35.988, "refractive_index": 2.386, "tauc_gap_ev": 3.337, "bulk_modulus_gpa": 45.715, "shear_modulus_gpa": 19.768, "electronic_dielectric_constant": 5.301, "hse06_gap_between_levels_at_gamma_ev": 3.518, "failures": [], "structure_from_the_learned_potential": {"cubic_cell_side_angstrom": 11.899, "positions_angstrom": {"Bi": [[7.173, 9.952, 11.299], [4.798, 3.369, 7.538], [0.953, 6.453, 10.767], [9.627, 7.733, 0.088], [11.15, 10.073, 9.476], [10.384, 10.993, 1.365], [10.813, 3.156, 4.529], [10.628, 6.787, 7.978], [10.772, 10.558, 4.911], [3.135, 3.654, 11.14], [6.976, 0.694, 5.549], [1.405, 9.327, 2.363], [4.027, 5.879, 5.083], [1.606, 4.326, 7.952], [4.791, 9.681, 6.297], [1.72, 5.127, 2.325], [4.294, 6.985, 0.958], [10.746, 6.627, 3.751], [8.216, 9.917, 7.516], [2.93, 11.736, 9.156], [1.619, 1.608, 2.451], [6.92, 4.202, 11.814]], "O": [[10.44, 4.385, 2.522], [6.598, 2.521, 2.48], [9.252, 9.941, 10.701], [3.443, 4.475, 8.982], [9.341, 10.162, 3.239], [8.126, 7.107, 8.237], [5.908, 5.959, 6.958], [10.29, 5.102, 5.227], [7.206, 0.613, 11.301], [1.175, 4.269, 10.447], [3.866, 0.687, 1.742], [7.518, 7.695, 10.846], [11.879, 11.524, 11.435], [4.819, 1.611, 5.819], [7.422, 4.941, 9.689], [2.021, 1.462, 10.859], [11.629, 0.627, 5.994], [4.869, 9.383, 8.514], [11.317, 9.131, 1.116], [10.905, 7.401, 9.973], [3.615, 5.526, 2.988], [4.258, 8.363, 11.068], [11.403, 5.945, 0.495], [2.773, 8.956, 4.35], [4.559, 11.53, 10.928], [5.46, 4.153, 4.58], [2.363, 3.281, 1.337], [9.028, 1.924, 3.788], [8.8, 5.279, 0.288], [6.283, 11.203, 6.992], [10.366, 9.14, 7.631], [3.187, 8.06, 6.854], [0.784, 11.748, 8.571], [8.606, 2.517, 9.535], [9.079, 7.237, 2.351], [11.586, 11.528, 3.075], [7.015, 8.5, 6.206], [2.893, 5.593, 0.199], [1.034, 3.233, 3.716], [8.741, 11.065, 5.833], [3.234, 11.256, 6.831], [2.203, 9.548, 9.443], [5.884, 11.143, 4.067], [8.092, 9.28, 1.172], [6.743, 6.52, 4.264], [5.578, 5.794, 11.245], [3.22, 11.878, 4.116], [0.934, 6.299, 8.41], [2.129, 7.575, 1.547], [10.094, 11.884, 8.512], [10.307, 4.601, 8.746], [7.211, 2.01, 7.398], [6.01, 11.396, 1.369], [8.904, 2.656, 0.925], [9.335, 7.985, 4.771], [9.885, 2.495, 6.922], [3.188, 4.311, 6.296], [1.612, 6.442, 5.135], [6.254, 5.216, 1.842], [0.163, 8.617, 3.948], [5.682, 2.125, 9.607], [3.112, 1.88, 7.8], [11.822, 1.888, 1.004]], "Te": [[6.913, 4.643, 3.515], [7.508, 6.634, 6.248], [11.397, 1.173, 7.764], [7.222, 1.134, 9.188], [5.315, 0.878, 0.166], [1.622, 8.246, 5.685], [3.034, 1.025, 5.883], [8.14, 8.653, 3.269], [3.539, 8.228, 9.284], [4.482, 11.071, 2.811], [10.37, 4.224, 0.636], [6.57, 6.635, 9.574], [8.824, 3.723, 7.967], [0.143, 1.46, 11.07], [8.13, 1.488, 2.195]]}}, "structure_relaxed_by_dft": {"cubic_cell_side_angstrom": 11.766, "positions_angstrom": {"Bi": [[7.032, 9.78, 11.116], [4.83, 3.39, 7.426], [0.995, 6.374, 10.78], [9.477, 7.579, 0.06], [11.163, 9.909, 9.409], [10.13, 10.907, 1.176], [10.699, 3.064, 4.458], [10.562, 6.656, 7.899], [10.696, 10.449, 4.75], [3.227, 3.59, 10.944], [6.95, 0.668, 5.523], [1.32, 9.287, 2.074], [3.967, 5.899, 5.051], [1.575, 4.267, 7.852], [4.876, 9.572, 6.242], [1.737, 4.79, 2.28], [4.214, 6.896, 1.004], [10.782, 6.546, 3.7], [8.278, 9.869, 7.526], [2.957, 11.543, 9.003], [1.639, 1.378, 2.414], [6.784, 4.11, 11.75]], "O": [[10.329, 4.306, 2.484], [6.506, 2.62, 2.301], [9.132, 9.831, 10.581], [3.437, 4.495, 8.863], [9.229, 10.067, 3.145], [7.96, 7.017, 8.231], [5.816, 5.944, 6.897], [10.304, 5.045, 5.211], [6.943, 0.852, 11.403], [1.181, 4.127, 10.353], [3.412, 0.018, 1.359], [7.287, 7.583, 10.77], [11.727, 11.518, 11.309], [4.804, 1.655, 5.785], [7.205, 4.838, 9.578], [2.099, 1.403, 10.645], [11.54, 0.677, 5.866], [4.746, 9.341, 8.51], [11.166, 9.062, 0.93], [10.817, 7.356, 9.895], [3.552, 5.523, 2.957], [4.18, 8.271, 10.97], [11.237, 5.911, 0.539], [2.873, 8.933, 4.271], [4.682, 11.288, 10.726], [5.437, 4.153, 4.565], [2.67, 3.038, 1.426], [8.803, 1.932, 3.739], [8.663, 5.198, 0.292], [6.256, 11.102, 7.043], [10.363, 8.996, 7.546], [3.114, 7.958, 6.802], [0.797, 11.554, 8.394], [8.464, 2.489, 9.546], [9.018, 7.144, 2.343], [11.402, 11.478, 2.88], [7.04, 8.444, 6.18], [2.843, 5.442, 0.229], [1.077, 3.102, 3.706], [8.676, 10.961, 5.764], [3.236, 11.156, 6.637], [2.104, 9.413, 9.385], [5.758, 10.81, 4.256], [7.914, 9.196, 1.175], [6.688, 6.496, 4.264], [5.393, 5.675, 11.137], [3.369, 0.217, 3.889], [0.937, 6.255, 8.3], [1.982, 7.495, 1.283], [9.975, 11.683, 8.373], [10.189, 4.496, 8.728], [7.117, 1.957, 7.433], [5.839, 11.511, 1.68], [8.895, 2.563, 0.887], [9.339, 7.945, 4.724], [9.731, 2.421, 6.877], [3.134, 4.281, 6.192], [1.51, 6.513, 5.045], [6.184, 5.276, 1.849], [0.204, 8.634, 3.779], [5.486, 2.188, 9.524], [3.047, 1.893, 7.681], [0.091, 2.077, 0.904]], "Te": [[6.869, 4.652, 3.489], [7.461, 6.584, 6.248], [11.261, 1.134, 7.654], [7.029, 1.149, 9.271], [4.95, 0.807, 0.261], [1.653, 8.314, 5.58], [3.022, 1.109, 5.824], [8.081, 8.533, 3.268], [3.465, 8.113, 9.196], [4.427, 10.747, 2.863], [10.235, 4.143, 0.603], [6.37, 6.525, 9.468], [8.691, 3.641, 7.949], [0.229, 1.57, 10.87], [7.967, 1.464, 2.12]]}}, "run_times": ["r²SCAN response to a field in our DFT code, 8 runs (97 to 100 atoms): 34 to 45 s each on one H100.", "r²SCAN+rVV10 relaxation in our DFT code, 4 runs (97 to 100 atoms): 97 to 288 s each on 8 vCPUs (AMD EPYC, Intel Xeon).", "r²SCAN+rVV10 force constants in our DFT code, along moves proposed by the learned potential PET-MAD-S 1.6, 4 runs (97 to 100 atoms): 220 to 449 s each on 8 vCPUs (AMD EPYC, Intel Xeon)."]}